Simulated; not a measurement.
{"formula": "CuAlS2", "space_group": "I-42d", "property": "the elastic constants, and the bulk, shear and Young's moduli", "method": {"name": "small strains, starting from the crystal as relaxed in revTPSS", "program": "VASP 6.6.1", "run_in": "revTPSS", "as_run": ["VASP strained the relaxed crystal, in revTPSS."], "in_general": "The cell is strained slightly along each independent direction, its atoms are relaxed, and the elastic constants are read from the stresses, in the ground state's own method and magnetic order. The moduli are Hill's means for a dense polycrystal at 0 K. They say how a perfect crystal gives at first, and nothing of when it yields or breaks. Our DFT code, VASP or ABINIT gives the forces and stresses, and our own scripts fit the constants to them. Outside our DFT code they also relax the atoms, and they correct VASP's stress for its cutoff."}, "notes": ["VASP strained the relaxed crystal, in revTPSS."], "structure": {"cell": {"a": 5.297, "c": 10.492}, "sites": [["Cu", "4a", 0, 0, 0], ["Al", "4b", 0, 0, 0.5], ["S", "8d", 0.2561, 0.25, 0.125]], "relaxed_in": "revTPSS", "starting_structure": "a measured one from the Crystallography Open Database"}, "values": {"bulk_modulus_in_GPa": 85, "shear_modulus_in_GPa": 33, "Young's_modulus_in_GPa": 87}, "notes_on_the_results": {"notes": ["Elastic constants in GPa (atoms relaxed under strains of about 1%, x along a and y in the plane of a and b): C₁₁ = 111, C₁₂ = 69.4, C₁₃ = 72.9, C₃₃ = 116, C₄₄ = 44.8, C₆₆ = 44.8.", "A polycrystal, by Hill's mean: bulk modulus 85.3 GPa, shear modulus 32.7 GPa, Young's modulus 86.9 GPa, Poisson's ratio 0.33."]}, "run_times": {"this_calculation": ["The learned potential PET-OMat, finite-difference Hessian to precondition DFT's relaxation, 5 runs (8 atoms): 9 to 11 s each on 4 vCPUs (AMD EPYC), summing to 51 s.", "VASP, revTPSS relaxation in a fixed cell for the elastic constants, 4 runs (8 atoms, 147 k-points, 3 steps): 2.3 to 5.0 min each on 16 vCPUs (AMD EPYC), summing to 13 min.", "VASP, revTPSS relaxation in a fixed cell for the elastic constants (8 atoms, 147 k-points, 2 steps): 2.1 min on 4 vCPUs (AMD EPYC).", "Together these used 3.7 vCPU-hours."]}}